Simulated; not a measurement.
{"formula": "KTlBr4", "space_group": "Pnna", "property": "Bader charges", "method": {"name": "r²SCAN+rVV10, with Bader's analysis of the density", "program": "our DFT code", "known_error": "In our tests on over 100 crystals, our DFT code's and VASP's mean charges of an element differed by 0.01 e in the median, and by about 0.3 e at most, in perchlorates, where our DFT code's match a calculation with all the electrons."}, "notes": ["A Bader charge is not an oxidation state: in a salt it's usually smaller, and in an alloy it also counts how the atoms share the space.", "Our own script averages the atoms' charges, and gives any maximum of the density on a bond between two like atoms of a non-metal or metalloid to those atoms.", "The values leave out spin–orbit coupling.", "The remaining notes are on the crystal's structure and ground state.", "The gap of a halide in r²SCAN+rVV10 is typically 25 to 35% too narrow, by our tests.", "With spin–orbit coupling a gap in r²SCAN+rVV10 is usually too narrow, so it needn't be nearer the real one than the gap without."], "values": {"mean_charges_e": {"K": 0.86, "Tl": 1.09, "Br": -0.49}, "mean_basin_volumes_Å3": {"K": 21.6, "Tl": 23.6, "Br": 40.7}}, "structure": {"cell": {"a": 7.927, "b": 10.193, "c": 10.382}, "sites": [["K", "4d", 0.1779, 0.25, 0.25], ["Tl", "4c", 0.25, 0, 0.676], ["Br", "8e", 0.0088, 0.5462, 0.3232], ["Br", "8e", 0.1421, 0.6968, 0.959]], "relaxed_in": "r²SCAN+rVV10", "starting_structure": "a calculated one from the Materials Project"}, "ground_state": {"method": "r²SCAN+rVV10", "program": "our DFT code", "energy_above_hull_meV_per_atom": 0, "magnetic_order": "none"}, "run_times": {"this_property": ["Our DFT code, r²SCAN+rVV10 single point with Bader charges (24 atoms, 54 k-points): 23 s on 16 vCPUs (AMD EPYC)."]}}